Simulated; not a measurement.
{"formula": "Mg5Rh", "space_group": "C2/m", "property": "surface energy and work function", "of": {"face": "(2 0 -1)", "terminations": ["Mg, with Mg at 0.36 Å and Mg at 2.31 Å beneath it as cut", "Mg, with Mg at 1.96 Å and Rh at 2.10 Å beneath it as cut"]}, "method": {"name": "r²SCAN on a slab", "program": "dft", "known_error": "In our r²SCAN tests, work functions were 0.2 eV too low on average and up to 0.7 (37 faces of 16 crystals), and five elements' mean surface energies within 21% of measurement; compounds' are untested."}, "notes": ["The surface stress is rough: in our test on one face of a metal, it went from 0.8 to 1.9 N/m with the mesh and the thickness.", "The cut breaks 46.3 Mg–Mg (2.96 to 3.39 Å) bonds per nm², for the two new faces together.", "The slab's two sides differ, so its energy and stress are their means, and any pair of numbers is in the order of the terminations.", "The slab is bare and stoichiometric. A learned potential (PET-OMat) chose its cut and starting positions, from which r²SCAN relaxed it, with its middle held. A reconstruction may have been missed, and no other thickness was tried."], "caution": "The crystal's structure or ground state is in some doubt; see the notes after the results.", "structure": {"cell": {"a": 10.665, "b": 3.252, "c": 7.167, "beta": 110.28}, "sites": [["Mg", "2a", 0, 0, 0], ["Mg", "4i", 0.3385, 0, 0.2057], ["Mg", "4i", 0.357, 0, 0.6409], ["Rh", "2c", 0, 0, 0.5]], "relaxed_in": "r²SCAN", "starting_structure": "a calculated one from the Alexandria database", "slab": {"atoms": 18, "thickness_A": 14.7, "surface_cell": {"a": 3.25, "b": 7.48, "gamma": 77.4}}}, "values": {"mean_surface_energy_J_per_m2": 0.84, "work_function_eV": [3.64, 3.02], "mean_tensile_surface_stress_averaged_over_directions_N_per_m": 1.2, "outer_atoms_move_out_from_slab_middle_A": [{"Mg": -0.01}, {"Mg": -0.11}]}, "ground_state": {"method": "r²SCAN", "program": "dft", "energy_above_hull_meV_per_atom": 42, "magnetic_order": "none"}, "notes_on_the_results": {"notes": ["Another cut of this face gives 0.83 J/m².", "The remaining notes are on the crystal's structure and ground state.", "Learned potentials relaxed some other structures of this formula and put them higher, and DFT didn't calculate them, so one may still be lower."]}, "run_times": {"this_property": ["The learned potential PET-OMat, first guess at the structure, which DFT may not use (6 atoms): 9 s on 4 vCPUs (AMD EPYC).", "The learned potential PET-OMat, screening and relaxations of candidate slabs, 3 runs (at most 112 atoms): from 28 s (1 face) to 4.9 min (14 faces) on 16 vCPUs (AMD EPYC), summing to 6.2 min.", "r²SCAN relaxation in a fixed cell, 5 runs (cell with vacuum): from 10 s (18 atoms, 72 k-points, 4 steps) to 54 s (36 atoms, 36 k-points, 4 steps) on 16 vCPUs, summing to 2.7 min.", "r²SCAN single point, 10 runs: from 11 s (6 atoms, 1,700 k-points) to 76 s (36 atoms, 68 k-points, cell with vacuum) on 16 vCPUs, summing to 6.0 min.", "Together these used 4.0 vCPU-hours.", "These runs were for 5 cuts of its faces together."]}}